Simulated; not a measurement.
{"formula": "Ge8Se7S", "space_group": "P-1", "property": "point defect", "of": {"defect": "interstitial S"}, "method": {"name": "HSE06 supercell at one k-point, with the atoms relaxed from where r²SCAN+rVV10 left them after a search in PBEsol, and corrected for its size, with r²SCAN+rVV10's changes of energy in a larger supercell of 192 atoms", "program": "VASP 6.6.1, with our DFT code for the band gap and the permittivities, and pydefect 0.10.1 for the correction", "known_error": "This sort of defect wasn't checked systematically, but donors' levels deeper than 0.1 eV were 0.3 eV from measured ones on average, and anion vacancies' 0.5 eV; those tests had no larger supercell and no relaxation in the hybrid."}, "notes": ["Charges from 0 to −2 were calculated, in a supercell of 96 atoms whose images lie 12.4 Å apart. There, at one mean-value k-point, away from Γ, VASP relaxed 67 defect structures with PBEsol, and then, with r²SCAN+rVV10, the best at each charge that the defect held. A relaxation stops, often at its first step in the second functional, once it is predicted to gain under 4 meV more in the first or 8 meV in the second, and that gain is counted. One that runs out of steps may have up to 50 meV left. The size correction (after Kumagai and Oba) uses a static permittivity of 17 to 22 by axis.", "Only its likeliest places were calculated, so a lower one may have been missed. Only the nearest neighbours are listed, so longer bonds may be left out."], "caution": "Some of these results are doubtful; see the notes after them.", "structure": {"cell": {"a": 8.805, "b": 8.805, "c": 11.539, "alpha": 73.81, "beta": 73.65, "gamma": 62.17}, "sites": [["Ge", "2i", 0.088, 0.2162, 0.1227], ["Ge", "2i", 0.0898, 0.4721, 0.6256], ["Ge", "2i", 0.1533, 0.0244, 0.8768], ["Ge", "2i", 0.1587, 0.7781, 0.3762], ["Ge", "2i", 0.3332, 0.7267, 0.6297], ["Ge", "2i", 0.3495, 0.4641, 0.1214], ["Ge", "2i", 0.4004, 0.2845, 0.8785], ["Ge", "2i", 0.409, 0.0274, 0.3754], ["Se", "2i", 0.0305, 0.5211, 0.1459], ["Se", "2i", 0.1023, 0.0964, 0.3512], ["Se", "2i", 0.1471, 0.1537, 0.6481], ["Se", "2i", 0.2808, 0.7701, 0.1469], ["Se", "2i", 0.358, 0.3437, 0.3496], ["Se", "2i", 0.3936, 0.4076, 0.6505], ["Se", "2i", 0.4698, 0.9778, 0.8529], ["S", "2i", 0.2156, 0.7361, 0.8467]], "relaxed_in": "r²SCAN+rVV10", "starting_structure": "an ordered model of a disordered alloy, made by putting other elements into a structure from the Materials Project or the Crystallography Open Database and relaxing it with the learned potential PET-OMat"}, "values": {"host_band_gap_eV": 1.43, "stable_charges": null, "transition_levels": [{"charges": "0/-2", "above_valence_band_eV": null, "below_conduction_band_eV": null}]}, "ground_state": {"method": "r²SCAN+rVV10", "program": "our DFT code", "energy_above_hull_meV_per_atom": 30, "magnetic_order": "none"}, "notes_on_the_results": {"notes": ["VASP then relaxed the perfect cell and three of the defect's structures in HSE06, on the same lattice but without dispersion forces. The perfect cell's atoms moved by up to 0.02 Å, which gained 0.04 eV, and the defect's structures were given the same moves beforehand. The valence-band top is the perfect cell's highest level, moved by r²SCAN's step from its k-point to the true top. The gap of 1.43 eV is HSE06's by our DFT code on r²SCAN's structure, plus the 0.02 eV by which relaxing widened it at the cell's k-point.", "With r²SCAN+rVV10, VASP also relaxed the states that are stable or nearly so in a larger supercell, of 192 atoms whose images lie 16.4 Å apart, and corrected them likewise. That changed their energies by −0.02 eV at 0 and −0.10 eV at −2. HSE06 wasn't run in that cell, and its energies at those charges are given the same changes.", "As the Fermi level rises through the gap, the defect's charge seems to go from 0 to −2. (0/−2) isn't settled: at a charge of −1, not every starting structure settled in the search for a distortion that traps its hole. Whatever that state's energy, the charges 0 and −2 cross 0.99 eV above the valence-band top and 0.45 eV below the conduction-band bottom. The charge of 0 may not be stable at all, since the state at a charge of −1 may lie lower. No positive state was found to be stable in the gap.", "Counting from the valence-band top, the study from r²SCAN+rVV10's energies, in HSE06's gap of 1.41 eV on r²SCAN's structure, has (0/−2) unsettled at 0.89 eV.", "At a charge of −2, it has 2 Ge at 2.20 to 2.65 Å, and one Ge atom has moved 1.3 Å away from it. At a charge of 0, it has 1 S at 2.03 Å, and one S atom has moved 0.7 Å away from it.", "The defect's own relaxation in HSE06 gained 0.03 eV at 0 and 0.02 eV at −2.", "No run was made at a positive charge, since the search stops where PBEsol shows no level of the defect's own for more holes, so such a state isn't ruled out. Not every starting structure settled in the search for a distortion that traps a hole at a charge of −2, so a lower state at a charge of −1 may have been missed.", "These further numbers aren't settled. A state at a charge of −1 isn't counted, since a carrier is held only weakly or loosely, and a distortion that wasn't calculated might trap it. If it is counted, then by HSE06's own states, at 0, −1 and −2, the metastable (−1/−2) lies 0.66 eV above the valence-band top, and the uncounted state at a charge of −1 misses being stable by 0.33 eV.", "The remaining notes are on the crystal's structure and ground state.", "At its size, the gap in r²SCAN+rVV10 is typically 20 to 40% too narrow, by our tests, and can be under half the real one."]}, "run_times": {"this_property": ["Our DFT code, r²SCAN single point, 2 runs (32 atoms): 56 s (18 k-points) and 95 s (60 k-points) on 4 vCPUs (Intel Xeon).", "Our DFT code, r²SCAN single point with band energies (32 atoms, 18 k-points, bands at 68 k-points): 4 s on one H100 GPU.", "Our DFT code, r²SCAN single point with band energies, 2 runs (32 atoms): 54 s (32 k-points, bands at 4 k-points) and 77 s (18 k-points, bands at 52 k-points) on 4 vCPUs (Intel Xeon 6975P-C).", "Our DFT code, HSE06 single point with band energies (32 atoms, 12 k-points, bands at 9 k-points): 14 min on 32 vCPUs (Intel Xeon).", "Our DFT code, r²SCAN DFPT Γ-point phonons, permittivity and Born charges with their ground state (32 atoms, 48 k-points, 100-point k-mesh for the density and further k-points of its own for the field's response): 9.6 min on 32 vCPUs (AMD EPYC).", "pydefect, finite-size charge corrections, 49 runs: 2 to 5 s each on 4 vCPUs, summing to 2.0 min.", "Its runs, timed or not, include those on the perfect crystal, and the semilocal search for the defect's structures."]}}